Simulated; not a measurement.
{"formula": "AgAsSeO6", "space_group": "P312", "property": "surface energy and band edges", "of": {"face": "(0 0 0 1)", "termination": "half a plane of Ag, with 3 O at 1.65 Å beneath it as cut"}, "method": {"name": "r²SCAN on a slab, with HSE06 for the band edges that are marked so", "program": "dft", "known_error": "In our tests on ten faces, ionisation energies were on average 0.4 eV off in HSE06 and 0.8 in r²SCAN, and up to 1.1 and 1.7 too low (MgO), and seven faces' affinities 0.3 and 0.4 eV off on average, and up to 0.9 and 1.2; the surface energy is untested."}, "notes": ["The cut leaves half of one plane on each side, and a face that ends in a whole plane can have very different values.", "The cut breaks 14.9 Ag–O (2.46 Å) bonds per nm², for the two new faces together.", "The slab is bare and stoichiometric. A learned potential (PET-OMat) chose its cut and starting positions, from which r²SCAN relaxed it, with its middle held. A reconstruction may have been missed.", "The remaining notes are on the crystal's structure and ground state.", "r²SCAN puts Cu's and Ag's filled d levels too high, so such a compound's gap is typically 0.8 to 1.5 eV too narrow, and can close."], "values": {"surface_energy_J_per_m2": 0.46, "ionisation_energy_eV": 5.1, "electron_affinity_eV": 4.34, "ionisation_energy_hse06_eV": 5.93, "electron_affinity_hse06_eV": 3.9, "gap_at_face_eV": 0.76, "tensile_surface_stress_averaged_over_directions_N_per_m": -0.4, "outer_atoms_move_out_from_slab_middle_A": {"Ag": -0.32}}, "structure": {"cell": {"a": 4.823, "c": 5.36}, "sites": [["Ag", "1a", 0, 0, 0], ["As", "1d", "1/3", "2/3", 0.5], ["Se", "1f", "2/3", "1/3", 0.5], ["O", "6l", 0.38, 0.0044, 0.3081]], "relaxed_in": "r²SCAN", "starting_structure": "a calculated one from the Alexandria database", "slab": {"atoms": 72, "thickness_A": 21.4, "surface_cell": {"a": 4.82, "b": 8.35, "gamma": 90.0}}}, "ground_state": {"method": "r²SCAN", "program": "dft", "energy_above_hull_meV_per_atom": 42, "magnetic_order": "none"}, "run_times": {"this_property": ["The learned potential PET-OMat, first guess at the structure, which DFT may not use (9 atoms): 8 s on 4 vCPUs (Intel Xeon).", "The learned potential PET-OMat, screening and relaxations of candidate slabs, 3 runs (at most 128 atoms): from 1.8 min (1 face) to 8.2 min (13 faces) on 16 vCPUs, summing to 13 min.", "r²SCAN relaxation in a fixed cell, 8 runs (cell with vacuum): from 36 s (54 atoms, 15 k-points, 5 steps) to 4.8 min (90 atoms, 32 k-points, 10 steps) on 16 vCPUs, summing to 12 min.", "r²SCAN single point, 18 runs: from 11 s (18 atoms, 168 k-points) to 5.5 min (90 atoms, 72 k-points, cell with vacuum) on 16 vCPUs, summing to 29 min.", "r²SCAN single point, 2 runs: 14 s (9 atoms, 264 k-points) and 64 s (18 atoms, 162 k-points) on 4 vCPUs.", "r²SCAN single point with band energies, 2 runs (cell with vacuum): 92 s (72 atoms, 24 k-points, bands at 22 k-points) and 2.6 min (54 atoms, 96 k-points, bands at 29 k-points) on 16 vCPUs (AMD EPYC).", "r²SCAN single point with band energies, 2 runs (9 atoms, bands at 1 k-point): 7 s (6×6×6 k-mesh) and 12 s (180 k-points) on 4 vCPUs.", "HSE06 single point with band energies (9 atoms, 180 k-points, bands at 4 k-points): 34 s on 16 vCPUs (AMD EPYC).", "HSE06 single point, 3 runs (cell with vacuum): from 2.1 min (54 atoms, 8 k-points) to 2.8 min (54 atoms, 10 k-points) on 16 vCPUs, summing to 7.1 min.", "Together these used 18 vCPU-hours.", "These runs were for 4 cuts of its faces together."]}}